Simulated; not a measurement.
{"formula": "C10H13NO5", "space_group": "P-1", "property": "relaxed structure and formation energy", "method": {"name": "r²SCAN+rVV10", "program": "dft", "known_error": "On molecular and organic crystals with hydrogen in our tests, none with a Hubbard U, it put 14 formation energies 0.1 eV per atom below their measured enthalpies, and made volumes 5% too small, on average. Its competing phases and elements may have used any of our builds. Put on one zero, their energies agreed within 0.13 meV per atom in nine of ten, but about one magnetic run in fifty ended in another state."}, "notes": ["The hull is built from a list of measured and predicted phases of these elements, in the same method. Most of those were relaxed by a learned potential and then loosely by DFT, which in a few left the potential's cell as it was.", "The formation energy leaves out zero-point energy, which matters with so much hydrogen, and in our tests those of compounds rich in N–H bonds lay 0.06 to 0.19 eV per atom below their measured enthalpies.", "The cohesive energy is relative to free atoms, and not to free molecules.", "An organic compound can lie far above the hull and still keep, since its bonds change only over high barriers.", "The groups are judged by their atoms' distances, and leave out bonds to metals.", "A label such as C1 counts that element's sites, in the structure's order.", "The formation energy is relative to graphite, H₂ molecules, O₂ molecules and N₂ molecules.", "Our list of phases has no other structure of this formula, so none was compared.", "In a crystal of molecules, the gap in r²SCAN+rVV10 was typically 35 to 45% narrower than by G₀W₀ in our tests."], "structure": {"cell": {"a": 7.525, "b": 7.562, "c": 9.812, "alpha": 79.34, "beta": 87.39, "gamma": 65.99}, "sites": [["C", "2i", 0.0096, 0.1509, 0.1484], ["C", "2i", 0.0561, 0.947, 0.7431], ["C", "2i", 0.1047, 0.7638, 0.9751], ["C", "2i", 0.1383, 0.5805, 0.2013], ["C", "2i", 0.2337, 0.9643, 0.7561], ["C", "2i", 0.2885, 0.7722, 0.9888], ["C", "2i", 0.3212, 0.5787, 0.2199], ["C", "2i", 0.3478, 0.879, 0.8753], ["C", "2i", 0.403, 0.3346, 0.8579], ["C", "2i", 0.397, 0.6743, 0.1158], ["H", "2i", 0.0304, 0.9862, 0.3526], ["H", "2i", -0.0071, 0.7026, 0.5376], ["H", "2i", 0.072, 0.5107, 0.2811], ["H", "2i", 0.1031, 0.3313, 0.9287], ["H", "2i", 0.1465, 0.1646, 0.1563], ["H", "2i", 0.1886, 0.5361, 0.6015], ["H", "2i", 0.2799, 0.0473, 0.6709], ["H", "2i", 0.3155, 0.0361, 0.4315], ["H", "2i", 0.3631, 0.2147, 0.4398], ["H", "2i", 0.3112, 0.7323, 0.4933], ["H", "2i", 0.4026, 0.501, 0.3163], ["H", "2i", 0.4856, 0.8896, 0.8833], ["H", "2i", 0.4845, 0.7266, 0.3933], ["O", "2i", 0.1316, 0.6372, 0.5198], ["O", "2i", 0.2597, 0.181, 0.4126], ["O", "2i", 0.2987, 0.332, 0.9612], ["O", "2i", 0.3535, 0.3481, 0.7345], ["O", "2i", 0.416, 0.7789, 0.4745], ["N", "2i", 0.0377, 0.6702, 0.0837]], "relaxed_in": "r²SCAN+rVV10", "before_relaxation": {"source": "a measured one from the Crystallography Open Database", "space_group": "P-1", "cell": {"a": 7.547, "b": 8.035, "c": 10.24, "alpha": 77.78, "beta": 86.62, "gamma": 65.46}, "sites": [["C", "2i", 0.0074, 0.1481, 0.1386], ["C", "2i", 0.0563, 0.9478, 0.7586], ["C", "2i", 0.1079, 0.763, 0.979], ["C", "2i", 0.143, 0.5795, 0.1959], ["C", "2i", 0.2351, 0.9595, 0.7703], ["C", "2i", 0.2913, 0.7683, 0.9927], ["C", "2i", 0.3252, 0.5778, 0.2143], ["C", "2i", 0.3504, 0.8728, 0.8835], ["C", "2i", 0.3987, 0.3374, 0.8591], ["C", "2i", 0.4002, 0.6708, 0.1147], ["H", "2i", 0.0229, 0.9907, 0.3244], ["H", "2i", 0.039, 0.687, 0.535], ["H", "2i", 0.0895, 0.5139, 0.2678], ["H", "2i", 0.092, 0.335, 0.924], ["H", "2i", 0.1328, 0.1551, 0.1465], ["H", "2i", 0.202, 0.547, 0.601], ["H", "2i", 0.2778, 0.0315, 0.6957], ["H", "2i", 0.293, 0.072, 0.418], ["H", "2i", 0.336, 0.219, 0.448], ["H", "2i", 0.342, 0.755, 0.471], ["H", "2i", 0.3998, 0.5101, 0.2985], ["H", "2i", 0.4747, 0.8827, 0.8893], ["H", "2i", 0.482, 0.748, 0.384], ["O", "2i", 0.1463, 0.6359, 0.525], ["O", "2i", 0.2532, 0.1858, 0.4188], ["O", "2i", 0.2918, 0.3396, 0.9571], ["O", "2i", 0.3551, 0.3448, 0.7422], ["O", "2i", 0.4141, 0.7957, 0.4611], ["N", "2i", 0.0424, 0.668, 0.0833]]}}, "values": {"formation_energy_eV_per_atom": -0.469, "energy_above_hull_meV_per_atom": 135, "cohesive_energy_eV_per_atom": 4.83, "band_gap_eV": 2.7, "gap_is_direct": false, "least_direct_gap_eV": 2.78, "density_g_per_cm3": 1.51, "volume_Å3_per_atom": 8.64, "magnetic_order": "none", "covalent_groups_of_non_metals_per_formula_unit": {"C10H7NO2": 1, "H2O": 3}, "dimensions_of_bonding": 0, "is_polar": false, "nearest_neighbours_Å": {"H–O": 0.97, "C–H": 1.08, "H–N": 1.08, "C–O": 1.26, "C–N": 1.32, "C–C": 1.37}, "neighbours": {"C1, C2, C5, C7 and C8": "1 H at 1.08 Å and 2 C at 1.37 to 1.42 Å (C–C–C 119 to 121°)", "C3": "1 N at 1.36 Å and 2 C at 1.41 and 1.42 Å", "C4": "1 H at 1.08 Å, 1 N at 1.32 Å and 1 C at 1.39 Å (N–C–C 120°)", "C6 and C10": "3 C at 1.38 to 1.51 Å", "C9": "2 O at 1.26 Å (126° apart) and 1 C at 1.51 Å", "H1, H3, H5, H7, H11 and H12": "1 C at 1.08 Å", "H2, H6, H9 and H10": "1 O at 0.97 to 0.98 Å, facing 1 O at 1.76 to 1.92 Å (O–H···O 165 to 176°)", "H4": "1 N at 1.08 Å, facing 1 O at 1.52 Å (N–H···O 174°)", "H8 and H13": "1 O at 0.98 to 0.99 Å, facing 1 O at 1.71 to 1.75 Å (O–H···O 166 to 177°)", "O1, O2 and O5": "2 H at 0.97 to 0.99 Å (105 to 107° apart)", "O3 and O4": "1 C at 1.26 Å", "N": "1 H at 1.08 Å and 2 C at 1.32 and 1.36 Å (C–N–C 123°)"}, "lowest_mixture_of_other_formulas": [{"formula": "H2O", "space_group": "R-3", "share_of_atoms": 0.414, "formation_energy_eV_per_atom": -1.067, "structure_is_from": "the Materials Project"}, {"formula": "C", "share_of_atoms": 0.345}, {"formula": "NH3·H2O", "space_group": "Pbca", "share_of_atoms": 0.241, "formation_energy_eV_per_atom": -0.675}], "energy_above_that_mixture_meV_per_atom": 135}, "measured": ["Measured at 296 K: a = 7.547 Å, b = 8.035 Å, c = 10.240 Å, α = 77.78°, β = 86.62° and γ = 65.46° (Dobson and Gerkin, Acta Crystallographica C, 1999; COD 2008673). The relaxed volume is 9.2% smaller. In the measured cell, the relaxed fractional coordinates put every atom but H within 0.17 Å of its measured place, and every H within 0.39 Å. A measured place of H is often rough, above all where it was found with X-rays, which hardly see H and put it too near the atom that it is bonded to."], "notes_on_the_results": {"notes": ["DFT reaches this structure both by itself and after a learned potential has taken the relaxation's first steps. No distortion of lower symmetry was looked for, except any that an order of spins or orbitals brings, so the crystal may be unstable against one.", "Its volume ends 9% smaller than in the measured structure from which it began. The calculation leaves out thermal and zero-point expansion.", "The strongest bonds, judged by their lengths, form separate C₁₀H₇O₂N and H₂O groups, and the shortest contact between those is H–O at 1.52 Å. That joins two of one kind of part, and not parts of different kinds. Between atoms other than H it is O–N at 2.60 Å.", "No moments survive from a start with parallel spins.", "The band gap is indirect, from the zone-boundary point k = (0, 0.5, 0) to the zone-boundary point k = (0.5, 0.5, 0). The least direct gap lies at a point near k = (0.25, 0.59, 0.16). Here k is in the reciprocal axes of the conventional cell."]}, "run_times": {"relaxation_and_ground_state": ["The learned potential PET-MAD, first guess at the structure, which DFT may not use (58 atoms): 41 s on 4 vCPUs (AMD EPYC).", "r²SCAN+rVV10 single point, 2 runs (58 atoms, 18 k-points, spin-polarised): 11 s each on 16 vCPUs (AMD EPYC).", "r²SCAN+rVV10 relaxation, 5 runs (58 atoms): from 12 s (18 k-points, 2 steps) to 25 s (18 k-points, 10 steps) on 16 vCPUs (AMD EPYC), summing to 1.7 min.", "r²SCAN+rVV10 single point with band energies, 3 runs (58 atoms, 18 k-points): from 13 s (bands at 45 k-points) to 21 s (bands at 107 k-points) on 16 vCPUs (AMD EPYC), summing to 48 s.", "Together these used 48 vCPU-minutes."]}}